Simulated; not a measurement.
{"material": "amorphous Zr₇₉Ti₂₁ oxide", "nominal_atomic_percent": {"O": 66.67, "Ti": 7.0, "Zr": 26.33}, "how_its_cells_were_made": "The learned potential PET-MAD-S 1.6 cooled 6 melts of about 100 atoms (starting temperature 3200 to 3900 K) at 71 to 240 K/ps, with its pressure corrected to DFT's, to 45% of their starting temperature, and then to 300 K in a few ps. VASP, in r²SCAN+rVV10 without spin, then relaxed each glass's atoms and volume at 0 K. Springs kept the hot anions from pairing. So fast a quench leaves more disorder than a real glass has, and the composition may really crystallise or unmix.", "cell": "Number 5 of 6. One cell's values scatter about the glass's.", "atoms_in_the_cell": {"O": 66, "Ti": 7, "Zr": 26}, "structure": {"method": "A learned potential's quench, last relaxed in r²SCAN+rVV10 by our DFT code.", "cubic_cell_side_angstrom": 10.602, "positions_angstrom": {"O": [[5.31, 1.04, 3.66], [6.78, 7.47, 1.56], [6.8, 6.18, 9.33], [3.94, 1.69, 1.13], [8.56, 1.59, 0.94], [4.54, 8.97, 4.39], [0.85, 5.62, 0.88], [7.79, 8.7, 8.89], [4.51, 1.08, 8.7], [7.46, 3.29, 8.27], [6.35, 5.3, 3.93], [7.71, 4.04, 5.76], [3.6, 6.21, 3.92], [10.22, 2.89, 3.95], [1.53, 5.29, 8.74], [7.74, 2.23, 3.26], [10.1, 2.71, 9.0], [0.46, 2.81, 6.38], [3.6, 0.58, 5.72], [3.13, 4.17, 2.12], [1.33, 0.33, 0.38], [2.11, 2.9, 4.56], [2.32, 0.31, 3.06], [8.85, 5.09, 3.13], [9.04, 4.5, 0.65], [6.09, 5.06, 0.88], [1.72, 8.03, 0.81], [3.7, 5.84, 10.47], [0.29, 2.69, 0.95], [7.46, 10.3, 5.33], [0.86, 5.44, 3.36], [9.82, 10.5, 8.57], [1.23, 0.32, 5.77], [9.76, 7.35, 4.89], [5.31, 6.76, 5.77], [8.8, 1.59, 6.59], [5.91, 1.95, 6.31], [1.8, 5.56, 5.84], [4.41, 3.59, 4.8], [1.75, 8.26, 3.25], [9.06, 7.16, 10.59], [3.8, 9.89, 10.24], [10.3, 7.6, 7.74], [9.78, 9.86, 0.59], [6.42, 10.25, 0.26], [9.26, 5.13, 8.76], [9.58, 8.17, 2.37], [5.78, 9.39, 7.31], [1.79, 0.91, 8.23], [2.6, 3.28, 9.98], [1.55, 8.34, 5.96], [9.68, 9.73, 6.05], [7.29, 7.71, 4.25], [4.31, 7.3, 1.74], [5.44, 3.08, 2.48], [5.08, 3.81, 9.14], [10.19, 10.54, 3.48], [4.1, 6.15, 7.8], [2.11, 8.66, 8.47], [7.58, 10.01, 2.51], [6.42, 2.62, 0.21], [6.92, 0.76, 8.61], [9.98, 5.1, 5.9], [3.31, 3.68, 7.18], [7.78, 6.76, 6.98], [5.17, 8.06, 9.53]], "Ti": [[5.89, 2.27, 8.11], [8.8, 7.01, 8.73], [0.42, 6.9, 6.14], [3.26, 4.76, 8.75], [5.61, 6.72, 0.38], [5.5, 10.06, 9.28], [0.78, 4.24, 4.72]], "Zr": [[5.92, 7.3, 7.63], [9.28, 3.09, 2.19], [3.56, 2.28, 3.18], [8.12, 5.92, 4.99], [2.55, 9.55, 4.53], [6.57, 1.25, 1.79], [6.36, 3.26, 4.44], [0.44, 4.22, 10.06], [8.04, 8.96, 0.78], [4.54, 3.68, 0.65], [9.24, 3.56, 7.21], [10.09, 1.1, 10.32], [5.47, 10.55, 5.36], [2.89, 1.13, 10.05], [2.39, 1.98, 6.58], [8.76, 9.12, 4.13], [5.45, 7.16, 3.55], [10.14, 1.19, 5.14], [0.82, 9.6, 1.93], [3.03, 7.98, 9.97], [3.82, 5.32, 5.74], [9.77, 6.25, 1.79], [0.76, 9.71, 7.48], [8.12, 10.27, 7.37], [7.39, 4.32, 9.98], [2.51, 6.2, 2.17]]}}, "density": {"method": "The volume that VASP's r²SCAN+rVV10 gave after the learned potential's quench.", "known_error": "It was 4% from the measured density (root mean square) in 45 oxide glasses and dense films.", "g_per_cm3": 5.24}, "thermal_conductivity": {"method": "Calculated by the harmonic theory of Allen and Feldman, in r²SCAN+rVV10 without spin, by our plane-wave PAW DFT code. That relaxed the cell's atoms again at its volume, to 0.003 eV/Å, and found its force constants by perturbation theory, at 500 eV and Γ. They were interpolated to 4×4×4 wavevectors, with the long-ranged forces of the Born charges. A mode's diffusivity sums its couplings to the others by the heat flux, and we gave that sum's delta function a Gaussian's standard deviation of 1.2 meV, which is four spacings of the lower half of the modes. The modes have Bose–Einstein statistics, and the structure is frozen at every temperature. Anharmonicity, the long free paths of sound waves, any electrons' heat and a film's interfaces are left out.", "known_error": "It usually reads low, and it failed its check on films. For about 55 bulk oxide glasses at room temperature, it gave a median 0.8 of the measured value, and 0.65 to 1.1 for eight in ten. About a quarter of those were measured as diffusivities, which we multiplied by our own heat capacities. For 19 oxide and nitride films the median was 0.8 too, but that range was 0.5 to 1.6, and it predicted the changes between one laboratory's films no better than assuming none. In–Zn and In–Ga–Zn oxides read 0.45 to 0.75, and no oxide of Hf or Zr could be checked. Other temperatures are nearly unchecked, and the cold values can be much lower still, as Si₃N₄'s was at 100 K.", "at_300_k_w_per_m_k": 1.12, "along_x_y_and_z_at_300_k_w_per_m_k": [1.11, 1.12, 1.13], "by_temperature_w_per_m_k": {"100 K": 0.522, "150 K": 0.755, "200 K": 0.921, "250 K": 1.04, "300 K": 1.12, "400 K": 1.22, "500 K": 1.28, "600 K": 1.31}}, "dielectric_response": {"method": "Perturbation theory in r²SCAN+rVV10 by our DFT code, on a shifted 2×2×2 mesh, with the ions' part from the harmonic modes at Γ. One soft mode can dominate that part in a cell.", "known_error": "These weren't themselves checked against measurements. In 356 oxide cells both constants were a median 2% above those of a method in VASP, whose static constant erred by about 25% against measured oxides. That one was 1.6 to 1.8 times too high for five of nine films with much La or Zr, and only 0.4 to 0.6 of the four highest measured constants, those of Nb₂O₅, SrTa₂O₆, LaLuO₃ and a bismuth borate.", "electronic_dielectric_constant": 4.99, "static_dielectric_constant": 30.5, "mean_born_charges_e": {"O": -2.63, "Ti": 5.05, "Zr": 5.32}}, "notes_on_the_results": {"remarks": ["1 of the 6 melts showed Bragg peaks at first, and ended amorphous only when cooled again, faster."]}, "run_times": ["r²SCAN+rVV10 relaxation, perturbation theory with a field and Allen–Feldman sums in our DFT code (99 atoms): 537 s on 16 vCPUs (AMD EPYC)."]}